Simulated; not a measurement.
{"formula": "Cd3Mn5Cl16", "space_group": "Cm", "property": "Bader charges", "method": {"name": "r²SCAN+U (U = 1.7 eV on Mn), with Bader's analysis of the density", "program": "our DFT code", "known_error": "In our tests on over 100 crystals, our DFT code's and VASP's mean charges of an element differed by 0.01 e in the median, and by about 0.3 e at most, in perchlorates, where our DFT code's match a calculation with all the electrons."}, "notes": ["Sites are numbered by element in the order of the structure's list, and are given only where an element's atoms differ by 0.05 e or more.", "A Bader charge is not an oxidation state: in a salt it's usually smaller, and in an alloy it also counts how the atoms share the space.", "Our own script averages the atoms' charges, and gives any maximum of the density on a bond between two like atoms of a non-metal or metalloid to those atoms.", "The remaining notes are on the crystal's structure and ground state.", "In our tests on five chlorides and bromides, the gap in r²SCAN with a U was up to 1.5 eV too narrow.", "r²SCAN+U can choose the wrong magnetic order, or give one to a crystal that really has none."], "structure": {"cell": {"a": 13.087, "b": 7.537, "c": 11.809, "beta": 90.5}, "sites": [["Cd", "2a", 0, 0, 0], ["Cd", "4b", 0.0844, 0.2526, 0.5001], ["Mn", "2a", 0.3373, 0, 0.5014], ["Mn", "2a", 0.4998, 0, 0.7675], ["Mn", "2a", 0.8332, 0, 0.2648], ["Mn", "4b", 0.2528, 0.2526, 0.0004], ["Cl", "2a", 0.0012, 0, 0.3762], ["Cl", "2a", 0.1735, 0, 0.1129], ["Cl", "2a", 0.1738, 0, 0.616], ["Cl", "2a", 0.3354, 0, 0.8852], ["Cl", "2a", 0.4958, 0, 0.3781], ["Cl", "2a", 0.6564, 0, 0.6358], ["Cl", "2a", 0.6809, 0, 0.1276], ["Cl", "2a", 0.8294, 0, 0.8809], ["Cl", "4b", 0.0876, 0.2532, 0.8811], ["Cl", "4b", 0.2553, 0.2493, 0.3818], ["Cl", "4b", 0.4086, 0.2653, 0.131], ["Cl", "4b", 0.4211, 0.2294, 0.6322]], "relaxed_in": "r²SCAN+U (U = 1.7 eV on Mn)", "starting_structure": "a calculated one from the Alexandria database"}, "values": {"mean_charges_e": {"Cd": 1.23, "Mn": 1.47, "Cl": -0.69}, "charges_of_unlike_sites_e": {"Cl1": -0.66, "Cl2": -0.68, "Cl3": -0.64, "Cl4": -0.74, "Cl5": -0.64, "Cl6": -0.64, "Cl7": -0.73, "Cl8": -0.69, "Cl9": -0.7, "Cl10": -0.71, "Cl11": -0.69, "Cl12": -0.69}, "mean_basin_volumes_Å3": {"Cd": 15.8, "Mn": 11.5, "Cl": 29.6}}, "ground_state": {"method": "r²SCAN+U", "program": "our DFT code", "energy_above_hull_meV_per_atom": 10, "magnetic_order": "ferrimagnetic"}, "run_times": {"this_property": ["Our DFT code, r²SCAN+U single point with Bader charges (24 atoms, 96 k-points, spin-polarised): 3.4 min on 16 vCPUs (Intel Xeon)."]}}